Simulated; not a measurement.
{"formula": "SnGe4O9", "space_group": "C2", "property": "second-order optical susceptibility", "method": {"name": "r²SCAN perturbation theory to third order, for the electrons at low frequency with the ions held", "program": "The DFT code, with our own scripts for the figures over directions", "known_error": "In our tests on 17 crystals with gaps over 1.5 eV in r²SCAN, a main entry was typically 15% from the one measured with infrared light and at worst 3 times it, in NaNO₂, and small entries were far rougher."}, "notes": ["The response has local fields but no excitons, and keeps r²SCAN's own gap, which is about 3.9 eV on its k-mesh, though a mesh can miss the band edges.", "d is half of χ⁽²⁾, in Voigt's notation with x along a, y along b and z normal to both. Symmetry, and Kleinman's at low frequency, gives the entries that aren't listed, and all change sign in the inverted crystal.", "A powder's d is Kurtz and Perry's root mean square over orientations, which ignores phase matching. The largest d is a size, without its sign.", "Where a cation has a lone pair, as Pb, Bi and Sn can, r²SCAN can greatly overstate the polar distortion, as it did in PbTiO₃ and Sn₂P₂S₆.", "The values leave out spin–orbit coupling.", "The remaining notes are on the crystal's structure and ground state.", "The gap in r²SCAN is typically 20 to 30% too narrow, by our tests."], "caution": "The crystal's structure or ground state is in some doubt; see the notes after the results.", "structure": {"cell": {"a": 7.385, "b": 11.504, "c": 4.645, "beta": 114.76}, "sites": [["Sn", "2a", 0, 0, 0], ["Ge", "2a", 0, 0.708, 0], ["Ge", "2b", 0, 0.5318, 0.5], ["Ge", "4c", 0.2198, 0.3108, 0.3185], ["O", "2a", 0, 0.2709, 0], ["O", "4c", 0.1059, 0.8385, 0.8445], ["O", "4c", 0.1307, 0.5981, 0.8642], ["O", "4c", 0.1983, 0.4434, 0.4966], ["O", "4c", 0.22, 0.7045, 0.3933]], "relaxed_in": "r²SCAN", "starting_structure": "a calculated one from the Open Quantum Materials Database"}, "values": {"powder_d_pm_per_V": 0.82, "largest_d_with_pump_and_harmonic_polarised_alike_pm_per_V": 1.4, "light_polarised_for_that_d": "at θ = 84° from z and φ = 43° from x", "d_pm_per_V": {"d16": 1.01, "d22": 0.87, "d14": 0.14, "d23": -0.05}, "refractive_indices_for_light_polarised": {"at θ = 44° from z and φ = 180° from x": 1.892, "along b": 1.931, "at θ = 46° from z and φ = 0° from x": 1.972}, "miller_ratio_pm_per_V": 0.04}, "ground_state": {"method": "r²SCAN", "program": "dft", "energy_above_hull_meV_per_atom": 73, "magnetic_order": "none"}, "notes_on_the_results": {"notes": ["Miller's ratio is the powder's d over the cube of the mean linear susceptibility. The run bounds its own numerical error at 0.01 pm/V in an entry of d.", "The remaining notes are on the crystal's structure and ground state.", "In a separate calculation of its elastic constants at 0 K, a strain lowered the structure's energy, so it came out mechanically unstable. These values are for it undistorted."]}, "run_times": {"this_property": ["r²SCAN DFPT Raman tensors and χ⁽²⁾ with their ground state (14 atoms, 36 k-points, further k-points of its own for the field's response): 67 s on 16 vCPUs (AMD EPYC)."]}}